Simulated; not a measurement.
{"formula": "Pt2ZrGa", "space_group": "Cmcm", "property": "Bader charges", "method": {"name": "r²SCAN, with Bader's analysis of the density", "program": "our DFT code", "known_error": "In our tests on over 100 crystals, our DFT code's and VASP's mean charges of an element differed by 0.01 e in the median, and by about 0.3 e at most, in perchlorates, where our DFT code's match a calculation with all the electrons."}, "notes": ["A Bader charge is not an oxidation state: in a salt it's usually smaller, and in an alloy it also counts how the atoms share the space.", "Our own script averages the atoms' charges, and gives any maximum of the density on a bond between two like atoms of a non-metal or metalloid to those atoms.", "Electrons between the atoms, as in an electride, count as an atom's unless the density has a maximum there.", "The values leave out spin–orbit coupling."], "values": {"mean_charges_e": {"Pt": -1.15, "Zr": 1.87, "Ga": 0.43}, "mean_basin_volumes_Å3": {"Pt": 21.0, "Zr": 13.0, "Ga": 11.9}}, "structure": {"cell": {"a": 3.653, "b": 10.254, "c": 7.146}, "sites": [["Pt", "8f", 0, 0.1296, 0.0492], ["Zr", "4c", 0, 0.4543, 0.25], ["Ga", "4c", 0, 0.7358, 0.25]], "relaxed_in": "r²SCAN", "starting_structure": "a calculated one from the Alexandria database"}, "ground_state": {"method": "r²SCAN", "program": "our DFT code", "energy_above_hull_meV_per_atom": 34, "magnetic_order": "none"}, "notes_on_the_results": {"notes": ["The remaining notes are on the crystal's structure and ground state.", "The crystal lies 34 meV per atom above another structure of this formula, one from our own calculations in space group P6_3/mmc."]}, "run_times": {"this_property": ["Our DFT code, r²SCAN single point with Bader charges (8 atoms, 750 k-points): 38 s on 4 vCPUs (AMD EPYC)."]}}